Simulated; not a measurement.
{"formula": "Li3AsO4·8H2O", "space_group": "P1", "property": "band gap", "method": {"name": "HSE06, without phonons or spin–orbit coupling, but for the values that name the coupling", "program": "dft"}, "notes": ["Coordinates of k are in the reciprocal axes of the conventional cell."], "values": {"band_gap_eV": 6.47, "gap_type": "indirect", "valence_top_at": "zone-boundary point k = (0.5, 0.5, 0)", "conduction_bottom_at": "Γ", "least_direct_gap_eV": 6.52, "least_direct_gap_at": "Γ", "band_gap_with_spin_orbit_eV": 6.47}, "structure": {"cell": {"a": 5.854, "b": 6.433, "c": 7.211, "alpha": 88.74, "beta": 89.5, "gamma": 89}, "sites": [["Li", "1a", 0, 0, 0], ["Li", "1a", 0.0887, 0.6158, 0.4812], ["Li", "1a", 0.5014, 0.1078, 0.77], ["H", "1a", 0.0382, 0.5798, 0.8375], ["H", "1a", 0.0477, 0.0007, 0.3847], ["H", "1a", 0.1162, 0.0331, 0.6745], ["H", "1a", 0.1201, 0.2531, 0.7655], ["H", "1a", 0.2482, 0.2021, 0.2174], ["H", "1a", 0.2496, 0.6772, 0.0553], ["H", "1a", 0.4997, 0.4813, 0.6496], ["H", "1a", 0.502, 0.8387, 0.4994], ["H", "1a", 0.5384, 0.4835, 0.8709], ["H", "1a", 0.5421, 0.0737, 0.4308], ["H", "1a", 0.6124, 0.0902, 0.0879], ["H", "1a", 0.615, 0.8553, 0.0226], ["H", "1a", 0.8476, 0.4641, 0.7307], ["H", "1a", 0.8478, 0.9277, 0.5138], ["H", "1a", 0.9955, 0.292, 0.2434], ["H", "1a", 0.9972, 0.6393, 0.1327], ["As", "1a", 0.5821, 0.4925, 0.271], ["O", "1a", 0.0118, 0.4981, 0.725], ["O", "1a", 0.0152, 0.9113, 0.4954], ["O", "1a", 0.0847, 0.7127, 0.0335], ["O", "1a", 0.0836, 0.1666, 0.2046], ["O", "1a", 0.1668, 0.106, 0.7869], ["O", "1a", 0.4207, 0.5958, 0.4434], ["O", "1a", 0.5175, 0.2378, 0.2533], ["O", "1a", 0.5195, 0.6176, 0.0678], ["O", "1a", 0.5661, 0.9734, 0.5367], ["O", "1a", 0.5679, 0.4033, 0.7564], ["O", "1a", 0.6651, -0.0023, 0.9859], ["O", "1a", 0.865, 0.5107, 0.3108]], "relaxed_in": "r²SCAN+rVV10", "starting_structure": "a guess, made by putting other elements into another crystal's structure, and relaxing or resizing it with learned potentials"}, "ground_state": {"method": "r²SCAN+rVV10", "program": "dft", "energy_above_hull_meV_per_atom": 0, "band_gap_eV": 5.13, "magnetic_order": "none"}, "notes_on_the_results": {"notes": ["Spin–orbit coupling doesn't change the gap in r²SCAN on this structure, and so is taken not to change HSE06's."], "on_the_method": {"known_error": "In our tests on 19 crystals other than halides to which it gave over 6 eV, HSE06 missed the measured gap, mostly an edge of absorption, by 0.65 eV on average, and was usually too narrow."}}, "run_times": {"this_property": ["HSE06 single point with band energies (32 atoms, 24 k-points, bands at 4 k-points): 23 s on 16 vCPUs (Intel Xeon).", "r²SCAN single point, 2 runs (32 atoms): 5 s (36 k-points) and 26 s (144 k-points) on 16 vCPUs.", "r²SCAN single point with band energies, 2 runs (32 atoms, 36 k-points): 9 s (bands at 29 k-points) and 13 s (bands at 129 k-points) on 16 vCPUs.", "r²SCAN+SOC single point with band energies (32 atoms, 36 k-points, with a search for the band edges over many further k-points): 64 s on 16 vCPUs (Intel Xeon).", "Together these used 37 vCPU-minutes.", "Of these, the runs added for a study of the band edges with spin–orbit coupling (methods run: r²SCAN, r²SCAN+SOC) used 31 vCPU-minutes.", "A calculation may also rest on runs that weren't added for it."]}}